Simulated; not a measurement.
{"material": "amorphous C₅₃H₄₇ at 1.947 g/cm³", "family": "covalent amorphous films", "design": {"base": "C", "second": "H", "second_percent": 47, "third": null, "third_percent": 0, "fourth": null, "fourth_percent": 0, "packing": 84}, "nominal_atomic_percent": {"C": 53.0, "H": 47.0}, "method": "One cell of this glass, which learned potentials quenched from the melt and DFT then relaxed. One cell's values scatter about the glass's. Springs hindered gas molecules from forming while it was hot, and where there is Si they also hinder any O from bonding to C or H. The density is an input. So fast a quench leaves far more dangling bonds than a real film has, and the composition may really crystallise or unmix. VASP then calculated the cells in r²SCAN+rVV10 at one k-point, without spin. A cell counts as relaxed if no force is over 0.15 eV/Å. A learned potential proposes how the ions follow a strain or a field, and directions in which it slides are pinned. That can leave one cell's modulus a fifth too high. The moduli are Voigt's averages, an upper bound. Neighbours are counted within 0.4 Å of the sum of their covalent radii but not across four-membered rings, and their means are over the atoms other than hydrogen. The mean bond length averages each kind of bond's median, and leaves out bonds to hydrogen. The formation energy is from the elements' crystals and molecules, whose runs had their own cutoff and k-meshes, with no correction. The electrons' responses are plain r²SCAN's. The spectrum is of independent electrons on a finer mesh, with the empty bands raised by HSE06's shift. The index is at 633 nm, from ε∞ in a finite field, with that spectrum's dispersion. A defect's absorption can pull a cell's index below √ε∞.", "check_against_measurements": {"summary": "Against measurements on deposited films, at their measured densities, this method's mean error, and its root-mean-square error in a change, were: Young's modulus 15% high and 31% (9 cases, and 4 with no value); index 31% high and 76% (10 cases, and 7 with no value); dielectric constant κ 4% low and 23% (13 cases, and 1 with no value). Over amorphous materials of all sorts, they were 1% high and 2% for 50 bond lengths, and 1% high and 13% for 53 coordination numbers. The index did no better than predicting no change. No formation energy or thermal conductivity was compared.", "properties": {"Young's modulus": {"bar": "missed, with an error in a change of 31%, against a bar of 22% and 143% for predicting no change", "least_change_taken_as_resolved": "37%"}, "dielectric constant κ": {"bar": "missed, with an error in a change of 23%, against a bar of 15% and 40% for predicting no change", "least_change_taken_as_resolved": "27%"}, "mean bond length": {"bar": "missed, with an error in a change of 2.7% among films, against a bar of 2% and 22% for predicting no change", "least_change_taken_as_resolved": "4%"}, "mean coordination number": {"bar": "missed, with an error in a change of 13% (15% among films), against a bar of 10% and 69% for predicting no change", "least_change_taken_as_resolved": "17%"}}, "failed": {"refractive index": "an error in a change of 76%, against a bar of 3.5% and 18% for predicting no change"}}, "atoms_in_the_cell": {"C": 79, "H": 70}, "density_g_per_cm3": 1.947, "youngs_modulus_gpa": 159.405, "mean_coordination": 3.544, "mean_bond_length_angstrom": 1.484, "formation_energy_ev_per_atom": 0.119, "pressure_gpa": 13.477, "bulk_modulus_gpa": 132.208, "shear_modulus_gpa": 61.355, "hse06_gap_between_levels_at_gamma_ev": 0.704, "failures": ["It gave no response to a field. The electrons didn't reach self-consistency."], "structure_from_the_learned_potential": {"cubic_cell_side_angstrom": 9.544, "positions_angstrom": {"C": [[1.634, 1.202, 2.84], [8.39, 0.337, 5.544], [1.654, 1.991, 0.405], [3.802, 9.315, 7.321], [3.646, 3.645, 4.048], [8.539, 0.154, 8.726], [5.85, 0.196, 6.224], [2.921, 7.365, 0.814], [6.483, 4.872, 8.12], [8.272, 9.042, 2.253], [4.024, 1.98, 5.907], [1.78, 5.377, 2.627], [7.073, 7.75, 5.434], [0.449, 2.278, 5.418], [5.916, 8.494, 2.834], [9.0, 4.337, 8.405], [3.57, 8.059, 6.6], [4.472, 2.725, 4.783], [4.608, 0.779, 6.524], [4.033, 4.502, 2.97], [2.259, 1.162, 1.481], [6.132, 1.094, 1.949], [2.692, 2.245, 6.294], [8.27, 5.623, 2.839], [4.683, 0.897, 2.311], [3.551, 8.482, 3.524], [6.844, 9.339, 2.033], [5.923, 5.672, 5.185], [6.564, 4.653, 0.077], [1.285, 8.206, 5.631], [9.162, 6.569, 2.18], [6.509, 0.415, 0.683], [1.306, 0.045, 5.615], [0.432, 2.505, 0.45], [7.597, 1.031, 9.435], [4.543, 8.949, 2.509], [3.692, 8.059, 9.411], [0.225, 0.871, 5.567], [7.763, 2.355, 9.329], [3.739, 1.471, 1.281], [0.051, 7.705, 4.975], [7.808, 4.459, 7.464], [8.169, 5.773, 4.348], [8.644, 7.903, 7.124], [1.486, 7.342, 0.968], [1.809, 2.819, 5.4], [8.461, 7.694, 1.537], [3.671, 9.338, 8.692], [2.671, 2.105, 8.848], [2.396, 7.502, 6.045], [5.274, 4.179, 7.472], [1.383, 4.344, 3.456], [1.08, 6.738, 9.173], [4.902, 6.095, 5.968], [0.826, 4.735, 7.877], [5.337, 4.391, 2.314], [7.474, 1.15, 4.631], [3.652, 6.398, 1.468], [4.794, 7.478, 6.211], [8.394, 8.371, 5.677], [1.597, 5.327, 9.018], [6.887, 3.258, 0.485], [7.074, 1.014, 6.044], [3.834, 1.202, 9.306], [4.916, 7.222, 9.23], [0.945, 6.408, 2.024], [7.826, 8.499, 8.197], [9.06, 2.898, 8.873], [7.006, 6.495, 4.894], [5.301, 4.889, 0.848], [7.924, 2.494, 4.19], [9.448, 6.233, 4.984], [2.062, 1.754, 7.54], [5.918, 8.324, 6.014], [3.168, 5.44, 2.388], [4.986, 6.343, 0.917], [4.21, 5.088, 6.82], [2.247, 3.628, 4.31], [8.983, 3.052, 5.035]], "H": [[7.682, 3.505, 6.958], [8.006, 5.165, 6.675], [6.658, 1.975, 2.229], [5.634, 3.357, 2.397], [0.777, 5.808, 4.525], [6.856, 8.82, 7.848], [3.027, 3.141, 8.838], [1.077, 2.166, 7.515], [7.149, 1.877, 6.685], [4.786, 3.519, 8.182], [5.648, 3.515, 6.702], [8.837, 4.974, 9.272], [3.832, 2.561, 1.355], [0.137, 8.04, 3.946], [5.938, 2.752, 0.594], [6.067, 7.426, 2.865], [6.833, 0.641, 3.956], [2.669, 5.329, 8.86], [9.166, 4.088, 5.154], [0.346, 4.11, 3.52], [0.989, 2.058, 2.965], [4.293, 8.594, 1.527], [9.304, 2.349, 7.974], [8.531, 4.595, 2.581], [4.783, 6.625, 8.342], [5.809, 7.797, 9.066], [1.334, 3.912, 7.399], [7.632, 7.754, 8.953], [8.341, 2.402, 3.172], [3.63, 5.619, 7.563], [6.41, 5.942, 7.946], [1.882, 0.685, 7.56], [4.762, 1.589, 8.88], [1.487, 7.357, 8.376], [8.476, 8.981, 3.308], [2.382, 1.252, 3.618], [6.086, 8.774, 3.865], [1.042, 0.316, 3.034], [4.477, 4.362, 0.36], [6.018, 4.617, 4.984], [8.966, 0.671, 7.874], [1.424, 4.741, 0.372], [2.278, 0.491, 5.582], [5.489, 2.582, 4.468], [0.142, 8.097, 7.348], [9.41, 9.426, 9.33], [4.463, 1.395, 3.253], [0.004, 6.713, 9.063], [1.059, 8.332, 1.085], [3.494, 4.469, 6.289], [5.742, 6.761, 1.567], [9.458, 2.398, 1.394], [6.08, 4.951, 2.866], [7.468, 7.336, 1.284], [2.161, 0.139, 1.106], [9.466, 5.883, 5.997], [3.622, 9.117, 4.404], [2.485, 6.47, 5.722], [7.296, 5.794, 2.415], [0.773, 5.508, 7.127], [7.926, 4.787, 4.687], [7.073, 3.165, 4.083], [5.699, 9.522, 0.128], [8.927, 0.257, 1.83], [8.522, 6.831, 7.132], [7.309, 5.349, 0.465], [3.789, 7.471, 3.843], [2.52, 8.479, 3.189], [8.916, 7.919, 0.598], [7.296, 3.362, 1.494]]}}, "structure_relaxed_by_dft": {"cubic_cell_side_angstrom": 9.544, "positions_angstrom": {"C": [[1.617, 1.168, 2.862], [8.393, 0.337, 5.534], [1.638, 1.998, 0.438], [3.817, 9.341, 7.327], [3.654, 3.661, 4.057], [8.55, 0.153, 8.727], [5.857, 0.197, 6.207], [2.916, 7.377, 0.812], [6.494, 4.89, 8.119], [8.291, 9.04, 2.243], [4.053, 2.014, 5.926], [1.776, 5.363, 2.62], [7.067, 7.745, 5.425], [0.466, 2.289, 5.45], [5.941, 8.502, 2.835], [9.008, 4.353, 8.398], [3.573, 8.048, 6.675], [4.489, 2.752, 4.792], [4.641, 0.792, 6.517], [4.044, 4.534, 2.984], [2.254, 1.163, 1.507], [6.136, 1.095, 1.934], [2.717, 2.274, 6.317], [8.251, 5.615, 2.805], [4.691, 0.896, 2.324], [3.551, 8.453, 3.506], [6.86, 9.344, 2.011], [5.918, 5.67, 5.175], [6.58, 4.669, 0.081], [1.288, 8.184, 5.667], [9.157, 6.558, 2.16], [6.509, 0.415, 0.66], [1.306, 0.04, 5.651], [0.42, 2.523, 0.488], [7.601, 1.041, 9.418], [4.559, 8.941, 2.503], [3.654, 8.03, 9.313], [0.239, 0.87, 5.589], [7.767, 2.367, 9.332], [3.733, 1.489, 1.317], [0.049, 7.697, 4.982], [7.808, 4.439, 7.462], [8.162, 5.765, 4.319], [8.621, 7.889, 7.135], [1.479, 7.35, 0.972], [1.825, 2.832, 5.416], [8.457, 7.694, 1.522], [3.664, 9.375, 8.69], [2.662, 2.139, 8.886], [2.362, 7.48, 6.144], [5.281, 4.195, 7.468], [1.384, 4.314, 3.432], [1.077, 6.743, 9.174], [4.878, 6.095, 5.945], [0.832, 4.756, 7.86], [5.349, 4.405, 2.319], [7.503, 1.162, 4.615], [3.639, 6.414, 1.452], [4.774, 7.478, 6.18], [8.391, 8.367, 5.678], [1.607, 5.337, 9.009], [6.892, 3.27, 0.499], [7.082, 1.017, 6.022], [3.823, 1.229, 9.335], [4.885, 7.17, 9.155], [0.938, 6.396, 2.013], [7.81, 8.508, 8.201], [9.067, 2.918, 8.891], [6.999, 6.484, 4.876], [5.318, 4.912, 0.854], [7.95, 2.515, 4.188], [9.439, 6.222, 4.97], [2.074, 1.794, 7.564], [5.913, 8.309, 6.0], [3.169, 5.458, 2.401], [4.984, 6.358, 0.896], [4.201, 5.074, 6.799], [2.255, 3.62, 4.307], [9.006, 3.064, 5.051]], "H": [[7.667, 3.457, 7.012], [7.992, 5.104, 6.629], [6.657, 1.979, 2.224], [5.608, 3.357, 2.382], [0.777, 5.804, 4.519], [6.841, 8.838, 7.844], [3.013, 3.178, 8.904], [1.096, 2.223, 7.526], [7.151, 1.875, 6.678], [4.798, 3.522, 8.18], [5.669, 3.532, 6.7], [8.837, 5.007, 9.253], [3.826, 2.582, 1.404], [0.149, 8.038, 3.953], [5.937, 2.772, 0.598], [6.102, 7.429, 2.879], [6.88, 0.668, 3.908], [2.68, 5.346, 8.848], [9.188, 4.104, 5.16], [0.345, 4.084, 3.513], [0.925, 1.994, 2.985], [4.345, 8.577, 1.52], [9.318, 2.35, 8.003], [8.505, 4.586, 2.543], [4.752, 6.486, 8.337], [5.773, 7.744, 8.943], [1.344, 3.945, 7.366], [7.59, 7.778, 8.968], [8.37, 2.44, 3.168], [3.573, 5.58, 7.522], [6.441, 5.963, 7.936], [1.887, 0.727, 7.571], [4.753, 1.618, 8.906], [1.474, 7.36, 8.367], [8.489, 8.976, 3.302], [2.362, 1.241, 3.645], [6.124, 8.803, 3.858], [1.062, 0.252, 3.044], [4.498, 4.367, 0.362], [6.014, 4.61, 4.986], [9.003, 0.66, 7.878], [1.438, 4.734, 0.359], [2.288, 0.467, 5.593], [5.509, 2.62, 4.469], [0.12, 8.054, 7.376], [9.412, 9.415, 9.347], [4.495, 1.373, 3.285], [9.54, 6.705, 9.079], [1.058, 8.346, 1.102], [3.519, 4.434, 6.247], [5.723, 6.829, 1.53], [9.431, 2.422, 1.433], [6.099, 4.929, 2.9], [7.458, 7.344, 1.277], [2.179, 0.139, 1.118], [9.432, 5.859, 5.982], [3.594, 9.084, 4.394], [2.402, 6.417, 5.916], [7.279, 5.798, 2.378], [0.769, 5.544, 7.123], [7.932, 4.774, 4.649], [7.092, 3.185, 4.094], [5.713, 9.494, 0.099], [8.956, 0.252, 1.823], [8.466, 6.816, 7.134], [7.328, 5.366, 0.462], [3.784, 7.438, 3.827], [2.525, 8.448, 3.144], [8.906, 7.918, 0.58], [7.311, 3.376, 1.507]]}}, "run_times": ["melt and quenches on learned NEPs in LAMMPS, and an anneal on PET-MAD-S 1.6, 6 runs (149 atoms): 6,133 to 12,283 s each on 4 vCPUs (AMD EPYC, Intel Xeon).", "r²SCAN+rVV10 relaxation in VASP, 5 runs (149 atoms): 348 to 830 s each on 16 vCPUs (AMD EPYC, Intel Xeon).", "a step, with no result, 4 runs: 49 to 3,707 s each on 16 vCPUs (AMD EPYC, Intel Xeon).", "r²SCAN+rVV10 elastic constants in VASP, 5 runs (149 atoms): 849 to 3,206 s each on 16 vCPUs (AMD EPYC, Intel Xeon).", "HSE06 levels in VASP, 4 runs (149 atoms): 96 to 643 s each on 16 vCPUs (AMD EPYC).", "r²SCAN optical spectrum in VASP, 4 runs (149 atoms): 240 to 1,058 s each on 16 vCPUs (AMD EPYC, Intel Xeon)."]}